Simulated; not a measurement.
{"formula": "NbVRhPt", "space_group": "Pmmm", "property": "orbital make-up of the electronic states", "method": {"name": "r²SCAN, with Löwdin's projections of the states", "program": "our DFT code", "known_error": "In our tests on 61 crystals, our DFT code and VASP agreed within 0.05 eV on a centre and 1 point on a share nine times in ten, but another choice of orbitals often changes a share by 10 to 60% of itself, and typically moves a centre by 0.1 eV, or by 0.3 for an early metal's d and 0.7 for a metal's p."}, "notes": ["Our DFT code projects the states on free atoms' orbitals, made orthogonal by Löwdin's method, and our own script averages over energy, so counts and shares are approximate.", "A shell's centre is the mean energy of the middle 80% of its filled states, over all its element's atoms, and its marks are the means around their 10% and 90% points. Its count includes its share of the bonds, so a formally empty shell has one too.", "Energies are from the Fermi level, and states are counted down to −12 eV, or −17 for Nb 4d and V 3d. A shell may have gaps between its marks, so its centre is a mean and needn't be a level. Weight in a distant band can pull a mark far out, and the centre too.", "Densities of states are of both spins, and are converged to about 5%, except beside narrow peaks and in dips. Those at the Fermi level are averaged over about 0.1 eV, so beside a steep edge they take in its tail.", "The rest of the states lies in shells that aren't named, such as most elements' outer s, or in no orbital, as between the atoms. Most metals' empty p shells aren't projected on, so their neighbours' counts and shares take in part of that weight.", "These states are calculated without spin–orbit coupling, which would split Pt 5d.", "The remaining notes are on the crystal's structure and ground state.", "r²SCAN can give a metal moments that are too large, or that the real one lacks, and can choose the wrong order."], "structure": {"cell": {"a": 3.875, "b": 3.893, "c": 3.962}, "sites": [["Nb", "1a", 0, 0, 0], ["V", "1d", 0.5, 0, 0.5], ["Rh", "1f", 0.5, 0.5, 0], ["Pt", "1g", 0, 0.5, 0.5]], "relaxed_in": "r²SCAN", "starting_structure": "a calculated one from the Alexandria database"}, "values": {"filled_shells": {"Nb 4d": {"electrons_per_atom": 4.2, "centre_eV": -2.87, "lower_mark_eV": -5.6, "upper_mark_eV": -0.6}, "V 3d": {"electrons_per_atom": 3.8, "centre_eV": -1.83, "lower_mark_eV": -4.9, "upper_mark_eV": -0.3}, "Rh 4d": {"electrons_per_atom": 8.2, "centre_eV": -3.12, "lower_mark_eV": -5.3, "upper_mark_eV": -1.3}, "Pt 5d": {"electrons_per_atom": 8.8, "centre_eV": -4.3, "lower_mark_eV": -5.6, "upper_mark_eV": -1.9}}, "states_at_the_fermi_level_per_eV_per_atom": 0.64, "mean_states_per_eV_per_atom_in_ranges_from_the_fermi_level": {"−1.5 to 0 eV": 0.94, "−0.3 to 0 eV": 0.65, "0 to 0.3 eV": 0.73, "0 to 1.5 eV": 0.89}, "shares_at_the_fermi_level_percent": {"V 3d": 40, "Nb 4d": 29, "Rh 4d": 12, "Pt 5d": 8, "the rest": 10}, "states_at_the_fermi_level_per_eV_per_atom_of_its_element": {"Nb 4d": 0.73, "V 3d": 1.03, "Rh 4d": 0.31, "Pt 5d": 0.2}}, "ground_state": {"method": "r²SCAN", "program": "our DFT code", "energy_above_hull_meV_per_atom": 21, "magnetic_order": "antiferromagnetic"}, "notes_on_the_results": {"notes": ["Within 1.5 eV of the Fermi level the density of states, per eV and atom and averaged over about 0.1 eV, is highest (1.34) at −1.20 eV. Within 1.5 eV of the Fermi level it is lowest (0.64) at the Fermi level."]}, "run_times": {"this_property": ["Our DFT code, r²SCAN single point with density of states (16 atoms, 225 k-points, 1,700-point k-mesh for the density of states, spin-polarised): 96 s on 16 vCPUs (AMD EPYC)."]}}